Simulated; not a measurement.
{"formula": "ScMoAl", "space_group": "Amm2", "property": "Bader charges", "method": {"name": "r²SCAN, with Bader's analysis of the density", "program": "our DFT code", "known_error": "In our tests on over 100 crystals, our DFT code's and VASP's mean charges of an element differed by 0.01 e in the median, and by about 0.3 e at most, in perchlorates, where our DFT code's match a calculation with all the electrons."}, "notes": ["Sites are numbered by element in the order of the structure's list, and are given only where an element's atoms differ by 0.05 e or more.", "A Bader charge is not an oxidation state: in a salt it's usually smaller, and in an alloy it also counts how the atoms share the space.", "Our own script averages the atoms' charges, and gives any maximum of the density on a bond between two like atoms of a non-metal or metalloid to those atoms.", "Electrons between the atoms, as in an electride, count as an atom's unless the density has a maximum there."], "values": {"mean_charges_e": {"Sc": 1.47, "Mo": -1.51, "Al": 0.04}, "charges_of_unlike_sites_e": {"Mo1": -1.03, "Mo2": -2.77, "Mo3": -1.11, "Al1": 0.1, "Al2": -0.03}, "mean_basin_volumes_Å3": {"Sc": 11.9, "Mo": 25.4, "Al": 16.6}}, "structure": {"cell": {"a": 8.864, "b": 5.322, "c": 9.144}, "sites": [["Sc", "4c", 0.1834, 0, 0], ["Sc", "4c", 0.3158, 0, 0.3383], ["Mo", "2a", 0, 0, 0.5008], ["Mo", "2b", 0.5, 0, 0.8396], ["Mo", "4d", 0, 0.2386, 0.2549], ["Al", "4c", 0.2497, 0, 0.6785], ["Al", "4e", 0.5, 0.2462, 0.0846]], "relaxed_in": "r²SCAN", "starting_structure": "a calculated one from the Alexandria database"}, "ground_state": {"method": "r²SCAN", "program": "our DFT code", "energy_above_hull_meV_per_atom": 45, "magnetic_order": "none"}, "run_times": {"this_property": ["Our DFT code, r²SCAN single point with Bader charges (12 atoms, 500 k-points): 18 s on 16 vCPUs (AMD EPYC)."]}}